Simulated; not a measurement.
{"formula": "Nb3Mn2Ga3", "space_group": "Immm", "property": "relaxed structure and formation energy", "method": {"name": "r²SCAN", "program": "dft", "known_error": "On magnetic metals in our tests, it missed measured formation enthalpies by 0.08 eV per atom and volumes by 2% on average. Its competing phases and elements may have used any of our builds. Put on one zero, their energies agreed within 0.13 meV per atom in nine of ten, but about one magnetic run in fifty ended in another state."}, "notes": ["A learned potential took the relaxation's first steps, and DFT finished it. No distortion of lower symmetry was looked for, except any that an order of spins or orbitals brings, so the crystal may be unstable against one.", "The hull is built from a list of measured and predicted phases of these elements, in the same method. Most of those were relaxed by a learned potential and then loosely by DFT, which in a few left the potential's cell as it was.", "In our tests the cohesive energies of 22 transition metals missed by 0.4 eV per atom on average, and a compound carries its elements' errors in proportion.", "The states at the Fermi level are averaged over about 0.1 eV.", "A label such as Nb1 counts that element's sites, in the structure's order.", "The formation energy is relative to bcc Nb, antiferromagnetic δ-Mn (lower in r²SCAN than its usual form) and α-Ga.", "Our list of phases has no other structure of this formula, so none was compared.", "r²SCAN can give a metal moments that are too large, or that the real one lacks, and can choose the wrong order."], "structure": {"cell": {"a": 3.998, "b": 3.871, "c": 16.321}, "sites": [["Nb", "2a", 0, 0, 0], ["Nb", "4j", 0.5, 0, 0.3715], ["Mn", "4i", 0, 0, 0.2506], ["Ga", "2c", 0.5, 0.5, 0], ["Ga", "4j", 0.5, 0, 0.1341]], "relaxed_in": "r²SCAN", "before_relaxation": {"source": "a calculated one from the Alexandria database", "space_group": "Immm", "cell": {"a": 3.993, "b": 4.101, "c": 14.86}, "sites": [["Nb", "2a", 0, 0, 0], ["Nb", "4j", 0.5, 0, 0.3568], ["Mn", "4i", 0, 0, 0.2487], ["Ga", "2c", 0.5, 0.5, 0], ["Ga", "4j", 0.5, 0, 0.1437]]}}, "values": {"formation_energy_eV_per_atom": -0.234, "energy_above_hull_meV_per_atom": 120, "cohesive_energy_eV_per_atom": 4.52, "band_gap_eV": 0.0, "states_at_fermi_level_per_eV_per_atom": 0.51, "unenhanced_sommerfeld_coefficient_mJ_per_K2_per_mol_of_atoms": 1.21, "density_g_per_cm3": 7.86, "volume_Å3_per_atom": 15.79, "magnetic_order": "antiferromagnetic", "kind_of_order_is_decided_in_this_method": true, "net_moment_μB_per_formula_unit": 0.0, "dimensions_of_bonding": 3, "is_polar": false, "nearest_neighbours_Å": {"Mn–Ga": 2.7, "Nb–Ga": 2.78, "Nb–Mn": 2.78}, "neighbours": {"Nb1": "8 Ga (4 at 2.78 and 4 at 2.96 Å) and 4 Nb at 2.85 Å [cuboctahedron]", "Nb2": "4 Mn (2 at 2.78 and 2 at 2.81 Å), 6 Ga (4 at 2.78 and 2 at 2.90 Å) and 2 Nb at 2.85 Å [cuboctahedron]", "Mn": "4 Ga (2 at 2.70 and 2 at 2.76 Å), 4 Nb (2 at 2.78 and 2 at 2.81 Å) and 4 Mn at 2.78 Å [cuboctahedron]", "Ga1": "8 Nb (4 at 2.78 and 4 at 2.90 Å) and 4 Ga at 2.92 Å [cuboctahedron]", "Ga2": "4 Mn (2 at 2.70 and 2 at 2.76 Å), 6 Nb (4 at 2.78 and 2 at 2.96 Å) and 2 Ga at 2.92 Å [cuboctahedron]"}, "lowest_mixture_of_other_formulas": [{"formula": "Nb3Ga2", "space_group": "P4/mbm", "share_of_atoms": 0.625, "formation_energy_eV_per_atom": -0.449, "structure_is_from": "the Materials Project"}, {"formula": "Mn3Ga", "space_group": "I4/mmm", "share_of_atoms": 0.25, "formation_energy_eV_per_atom": -0.172, "structure_is_from": "the Materials Project"}, {"formula": "MnGa", "space_group": "P4/mmm", "share_of_atoms": 0.125, "formation_energy_eV_per_atom": -0.236, "structure_is_from": "the Materials Project"}], "energy_above_that_mixture_meV_per_atom": 120}, "run_times": {"relaxation_and_ground_state": ["The learned potential PET-OMat, first guess at the structure, which DFT may not use (8 atoms): 9 s on 4 vCPUs (AMD EPYC).", "r²SCAN single point, 5 runs (8 atoms, spin-polarised): from 11 s (72 k-points) to 2.3 min (480 k-points, light settings) on 4 vCPUs, summing to 6.9 min.", "r²SCAN relaxation, 6 runs (spin-polarised): from 18 s (8 atoms, 320 k-points, 5 steps) to 44 s (16 atoms, 160 k-points, 9 steps) on 16 vCPUs, summing to 3.3 min.", "r²SCAN single point, 5 runs (8 atoms, spin-polarised, light settings): from 9 s (400 k-points) to 32 s (392 k-points) on 4 vCPUs, summing to 85 s.", "r²SCAN single point, 14 runs (spin-polarised): from 7 s (16 atoms, 196 k-points, light settings) to 34 s (16 atoms, 200 k-points, light settings) on 16 vCPUs, summing to 3.9 min.", "r²SCAN single point with band energies (16 atoms, 360 k-points, bands at 186 k-points, spin-polarised): 72 s on 16 vCPUs (Intel Xeon).", "Together these used 2.8 vCPU-hours."]}}